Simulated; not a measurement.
{"formula": "La2ScNiIr2Sn3", "space_group": "Amm2", "property": "orbital make-up of the electronic states", "method": {"name": "r²SCAN, with Löwdin's projections of the states", "program": "our DFT code", "known_error": "In our tests on 61 crystals, our DFT code and VASP agreed within 0.05 eV on a centre and 1 point on a share nine times in ten, but another choice of orbitals often changes a share by 10 to 60% of itself, and typically moves a centre by 0.1 eV, or by 0.3 for an early metal's d and 0.7 for a metal's p."}, "notes": ["Our DFT code projects the states on free atoms' orbitals, made orthogonal by Löwdin's method, and our own script averages over energy, so counts and shares are approximate.", "A shell's centre is the mean energy of the middle 80% of its filled states, over all its element's atoms, and its marks are the means around their 10% and 90% points. Its count includes its share of the bonds, so a formally empty shell has one too.", "Energies are from the Fermi level, and states are counted down to −12 eV, or −17 for La 5d, Sc 3d, Sn 5s and Sn 5p. A shell may have gaps between its marks, so its centre is a mean and needn't be a level. Weight in a distant band can pull a mark far out, and the centre too.", "Densities of states are of both spins, and are converged to about 5%, except beside narrow peaks and in dips. Those at the Fermi level are averaged over about 0.1 eV, so beside a steep edge they take in its tail.", "The rest of the states lies in shells that aren't named, such as most elements' outer s, or in no orbital, as between the atoms. Most metals' empty p shells aren't projected on, so their neighbours' counts and shares take in part of that weight.", "The d shells of La and Sc are wide enough to take in part of the neighbours' states, so their weight in the filled states and at the Fermi level can be too high.", "The f shell of La is empty in the free atom, so its count is mixed in from other states, and its weight in the filled states and at the Fermi level depends much on the projection.", "These states are calculated without spin–orbit coupling, which would split Ir 5d and Sn 5p."], "structure": {"cell": {"a": 4.043, "b": 12.663, "c": 7.556}, "sites": [["La", "4d", 0, 0.2074, 0], ["Sc", "2a", 0, 0, 0.3888], ["Ni", "2a", 0, 0, 0.7759], ["Ir", "4e", 0.5, 0.1437, 0.2977], ["Sn", "2b", 0.5, 0, 0.0289], ["Sn", "4e", 0.5, 0.1208, 0.6645]], "relaxed_in": "r²SCAN", "starting_structure": "a calculated one from the Open Quantum Materials Database"}, "values": {"filled_shells": {"La 5d": {"electrons_per_atom": 2.3, "centre_eV": -2.71, "lower_mark_eV": -6.5, "upper_mark_eV": -0.5}, "La 4f": {"electrons_per_atom": 0.2, "centre_eV": -1.82, "lower_mark_eV": -3.9, "upper_mark_eV": -0.4}, "Sc 3d": {"electrons_per_atom": 1.7, "centre_eV": -2.43, "lower_mark_eV": -5.0, "upper_mark_eV": -0.4}, "Ni 3d": {"electrons_per_atom": 8.9, "centre_eV": -2.06, "lower_mark_eV": -3.0, "upper_mark_eV": -1.3}, "Ir 5d": {"electrons_per_atom": 8.1, "centre_eV": -2.51, "lower_mark_eV": -3.7, "upper_mark_eV": -1.3}, "Sn 5s": {"electrons_per_atom": 1.4, "centre_eV": -7.76, "lower_mark_eV": -9.8, "upper_mark_eV": -3.5}, "Sn 5p": {"electrons_per_atom": 2.8, "centre_eV": -3.06, "lower_mark_eV": -6.4, "upper_mark_eV": -0.7}}, "states_at_the_fermi_level_per_eV_per_atom": 0.46, "mean_states_per_eV_per_atom_in_ranges_from_the_fermi_level": {"−1.5 to 0 eV": 0.59, "−0.3 to 0 eV": 0.45, "0 to 0.3 eV": 0.45, "0 to 1.5 eV": 0.55}, "shares_at_the_fermi_level_percent": {"Ir 5d": 25, "La 5d": 19, "Sn 5p": 18, "Sc 3d": 13, "Ni 3d": 10, "Sn 5s": 3, "La 4f": 2, "the rest": 9}, "states_at_the_fermi_level_per_eV_per_atom_of_its_element": {"La 5d": 0.39, "La 4f": 0.049, "Sc 3d": 0.53, "Ni 3d": 0.43, "Ir 5d": 0.53, "Sn 5s": 0.037, "Sn 5p": 0.25}}, "ground_state": {"method": "r²SCAN", "program": "our DFT code", "energy_above_hull_meV_per_atom": 97, "magnetic_order": "none"}, "notes_on_the_results": {"notes": ["Within 1.5 eV of the Fermi level the density of states, per eV and atom and averaged over about 0.1 eV, is highest (0.80) at −1.25 eV. Within 1.5 eV of the Fermi level it is lowest (0.38) at −0.35 eV."]}, "run_times": {"this_property": ["Our DFT code, r²SCAN single point with density of states (9 atoms, 324 k-points, 1,600-point k-mesh for the density of states): 45 s on 16 vCPUs (AMD EPYC)."]}}